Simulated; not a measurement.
{"formula": "CsKNi(CN)4", "space_group": "C2/c", "property": "relaxed structure and formation energy", "method": {"name": "r²SCAN", "program": "dft", "known_error": "On compounds other than oxides and halides in our tests, it missed measured formation enthalpies by 0.06 eV per atom and volumes by 1.6% on average. Its competing phases and elements may have used one too. Put on one zero, their energies agreed within 0.13 meV per atom in nine of ten, but about one magnetic run in fifty ended in another state."}, "notes": ["The hull is built from a list of measured and predicted phases of these elements, in the same method. Most of those were relaxed by a learned potential and then loosely by DFT, which in a few left the potential's cell as it was.", "In our tests the cohesive energies of 22 transition metals missed by 0.4 eV per atom on average, and a compound carries its elements' errors in proportion.", "A label such as C1 counts that element's sites, in the structure's order.", "The gap in r²SCAN is typically 20 to 30% too narrow, by our tests."], "values": {"formation_energy_eV_per_atom": -0.21, "energy_above_hull_meV_per_atom": 63, "cohesive_energy_eV_per_atom": 5.28, "band_gap_eV": 3.4, "gap_is_direct": false, "least_direct_gap_eV": 3.45, "density_g_per_cm3": 2.6, "volume_Å3_per_atom": 19.46, "magnetic_order": "none", "dimensions_of_bonding": 3, "is_polar": false, "nearest_neighbours_Å": {"C–N": 1.16, "Ni–C": 1.83, "K–N": 2.8, "Cs–N": 3.3}, "neighbours": {"Cs": "8 N at 3.30 to 3.51 Å and 2 C at 3.48 Å [4 more C at 3.83 to 3.86 Å]", "K": "8 N at 2.80 to 3.25 Å [KN₈ square antiprism]", "Ni": "4 C (2 at 1.83 and 2 at 1.84 Å) [NiC₄ square]", "C1": "1 N at 1.16 Å, 1 Ni at 1.83 Å (N–C–Ni 179°) and 1 Cs at 3.48 Å", "C2": "1 N at 1.17 Å and 1 Ni at 1.84 Å (N–C–Ni 177°)", "N1": "1 C at 1.16 Å, 2 K at 2.80 and 3.25 Å and 2 Cs at 3.43 and 3.51 Å", "N2": "1 C at 1.17 Å, 2 K at 3.05 and 3.13 Å and 2 Cs at 3.30 and 3.44 Å"}, "shortest_distances_of_other_pairs_Å": {"K–C": 3.28, "K–K": 3.69}, "lowest_mixture_of_other_formulas": [{"formula": "CsC2N3", "space_group": "P1", "share_of_atoms": 0.545, "formation_energy_eV_per_atom": -0.25, "structure_is_from": "our own calculations"}, {"formula": "K2CN2", "space_group": "C2/m", "share_of_atoms": 0.227, "formation_energy_eV_per_atom": -0.598, "structure_is_from": "the Materials Project"}, {"formula": "C", "share_of_atoms": 0.136}, {"formula": "Ni", "share_of_atoms": 0.091}], "energy_above_that_mixture_meV_per_atom": 63}, "measured": ["Measured on CsKNiC4N4 (P-1): volume 21.97 Å³/atom (diffraction)."], "structure": {"cell": {"a": 10.089, "b": 13.838, "c": 7.355, "beta": 123.52}, "sites": [["Cs", "4e", 0, 0.126, 0.25], ["K", "4e", 0, 0.4879, 0.25], ["Ni", "4c", 0.25, 0.25, 0], ["C", "8f", 0.1609, 0.305, 0.7302], ["C", "8f", 0.2299, 0.1318, 0.8731], ["N", "8f", 0.1067, 0.3393, 0.5584], ["N", "8f", 0.2213, 0.0583, 0.7898]], "relaxed_in": "r²SCAN", "before_relaxation": {"source": "a calculated one from the Open Quantum Materials Database", "space_group": "P-1", "cell": {"a": 7.367, "b": 8.333, "c": 8.407, "alpha": 113.42, "beta": 99.59, "gamma": 108.78}, "sites": [["Cs", "2i", 0.3754, 0.7524, 0.1241], ["K", "2i", 0.2597, 0.5184, 0.5048], ["Ni", "1a", 0, 0, 0], ["Ni", "1b", 0, 0, 0.5], ["C", "2i", 0.0115, 0.24, 0.6438], ["C", "2i", 0.1319, 0.8901, 0.8533], ["C", "2i", 0.2217, 0.2343, 0.0958], ["C", "2i", 0.2433, 0.1109, 0.4708], ["N", "2i", 0.0132, 0.392, 0.7307], ["N", "2i", 0.2215, 0.823, 0.7637], ["N", "2i", 0.3682, 0.3812, 0.1587], ["N", "2i", 0.3994, 0.183, 0.4534]]}}, "notes_on_the_results": {"notes": ["DFT reaches this structure both by itself and after a learned potential has taken the relaxation's first steps. No distortion of lower symmetry was looked for, except any that an order of spins or orbitals brings, so the crystal may be unstable against one.", "The crystal's relaxation began in space group P-1 with 22 atoms in the primitive cell, and ended within 0.03 Å of the higher symmetry of space group C2/c.", "The formation energy is relative to bcc Cs, bcc K, ferromagnetic fcc Ni, graphite and N₂ molecules.", "No other structure of this formula was found to lie lower.", "No moments survive from a start with parallel spins.", "The band gap is indirect, from the zone-boundary point k = (0, 1, 0) to a point near k = (0.07, 0.07, 0.33). The least direct gap lies at a point near k = (0, 0, 0.22). Here k is in the reciprocal axes of the conventional cell."]}, "run_times": {"relaxation_and_ground_state": ["The learned potential PET-OMat, first guess at the structure, which DFT may not use (22 atoms): 12 s on 4 vCPUs (AMD EPYC).", "r²SCAN single point, 2 runs (22 atoms, 3×3×3 k-mesh, spin-polarised): 9 to 11 s each on 16 vCPUs (AMD EPYC).", "r²SCAN relaxation, 3 runs (22 atoms): from 17 s (3×3×3 k-mesh, 5 steps) to 51 s (96 k-points, 2 steps) on 16 vCPUs, summing to 97 s.", "r²SCAN single point with band energies, 2 runs (22 atoms, 3×3×3 k-mesh): 12 s (bands at 66 k-points) and 33 s (bands at 138 k-points) on 16 vCPUs.", "Together these used 44 vCPU-minutes."]}}